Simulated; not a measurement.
{"formula": "Y3Fe5O12", "space_group": "Ia-3d", "property": "the electronic and static permittivities, Born charges and optical vibrations at Γ", "method": {"name": "the dielectric response, starting from the crystal as relaxed in r²SCAN+D4", "program": "our DFT code", "run_in": "PBEsol+U", "as_run": ["Perturbation theory here doesn't take r²SCAN+D4 with spin, so the crystal was relaxed again in PBEsol+U, with a U of 3.5 eV on Fe. Its cell is then 0.2% larger, and its gap on the k-mesh is 1.60 eV."], "in_general": "Perturbation theory gives the electronic permittivity and Born charges, without dispersion corrections. Where it can't take the ground state's functional, the crystal is relaxed in another. Harmonic vibrations give the ions' part. Against measurements, r²SCAN's electronic permittivity was typically 5% off (HSE06's 2%), at worst 31% high or 66% low, and the top frequency 3%. Across 120 crystals, r²SCAN's static permittivity was typically 4% off below 20, and 21% above. Our DFT code gives the electrons' response and force constants. A repeat uses VASP. Our own scripts take slopes where VASP gives only forces or Berry phases, impose symmetry and sum rules, find the modes, and apply Gonze and Lee's formulas.", "caveats": ["In our tests on other crystals, without a U, PBEsol's electronic permittivity was typically 10% above measurement, and more at narrow gaps."]}, "notes": ["Our DFT code calculated the response to a field and the vibrations at Γ by perturbation theory in PBEsol+U, for the relaxed crystal, in its magnetic order."], "structure": {"cell": {"a": 12.324}, "sites": [["Y", "24c", 0.125, 0, 0.25], ["Fe", "16a", 0, 0, 0], ["Fe", "24d", 0.375, 0, 0.25], ["O", "96h", 0.0273, 0.0569, 0.6504]], "relaxed_in": "r²SCAN+D4", "starting_structure": "a measured one from the Crystallography Open Database"}, "values": {"electronic_permittivity": 5.88, "static_permittivity": 18.2, "refractive_index": 2.426, "birefringence": 0, "lowest_optical_vibration_at_Γ_in_cm⁻¹": 95, "highest_vibration_at_Γ_without_the_longitudinal_shift_in_cm⁻¹": 706, "highest_vibration_at_Γ_with_the_longitudinal_shift_in_cm⁻¹": 706}, "notes_on_the_results": {"notes": ["Perturbation theory here doesn't take r²SCAN+D4 with spin, so the crystal was relaxed again in PBEsol+U, with a U of 3.5 eV on Fe. Its cell is then 0.2% larger, and its gap on the k-mesh is 1.60 eV. In our tests on other crystals, without a U, PBEsol's electronic permittivity was typically 10% above measurement, and more at narrow gaps.", "Electronic permittivity ε∞, with the ions held: 5.88. Well below the gap and above the vibrations, the mean gives a refractive index of 2.426.", "Born charges in e, as means over directions: Y +3.93, Fe1 +4.13, Fe2 +2.83 (principal values +2.47, +2.47 and +3.54), O −2.38 (principal values −3.18, −2.05 and −1.90).", "Static permittivity, with the ions free and the cell held: 18.2. Of the 12.3 that the ions add to the mean, 3.07 comes from the vibration at 295 cm⁻¹ (kinetic energy 52% O, 30% Fe and 18% Y), 1.82 from that at 314 cm⁻¹ (74% O and 25% Fe) and 1.16 from that at 219 cm⁻¹ (36% Fe, 35% O and 28% Y). The lowest vibration that adds 0.1 or more is at 101 cm⁻¹ (70% Fe and 23% O), and adds 0.64. The polar vibrations' mean frequency, weighted by what each adds and taken over inverse squares, is 224 cm⁻¹.", "Optical vibrations at Γ, without the longitudinal shift, run from 95 to 706 cm⁻¹, and number 237. The lowest one's kinetic energy is 65% Y, 20% Fe and 14% O, and the highest one's 85% O and 14% Fe. With the field that a long polar wave brings, the polar vibrations reach 680 cm⁻¹ at most, so the highest frequency is still the 706 of one that isn't polar."]}, "run_times": {"this_calculation": ["Our DFT code, PBEsol+U single point, 2 runs (80 atoms, spin-polarised): 54 s (4×4×4 k-mesh) and 82 s (3×3×3 k-mesh) on 16 vCPUs.", "Our DFT code, PBEsol+U relaxation (80 atoms, 3×3×3 k-mesh, spin-polarised, 4 steps): 96 s on 16 vCPUs (AMD EPYC).", "Our DFT code, PBEsol+U single point with band energies, 3 runs (80 atoms, 4×4×4 k-mesh, spin-polarised): from 84 s to 2.9 min (both of those: bands at 8 k-points) on 16 vCPUs, summing to 5.8 min.", "Our DFT code, PBEsol+U DFPT Γ-point phonons, permittivity and Born charges with their ground state (80 atoms, 3×3×3 k-mesh, 4×4×4 k-mesh for the field's response in a reduced basis, spin-polarised): 47 min on 32 vCPUs (AMD EPYC).", "Together these used 28 vCPU-hours."]}}